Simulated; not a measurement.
{"formula": "NaSr3Cl7", "space_group": "Cmcm", "property": "relaxed structure and formation energy", "method": {"name": "r²SCAN+rVV10", "program": "dft"}, "notes": ["A learned potential took the relaxation's first steps, and DFT finished it. No distortion of lower symmetry was looked for, except any that an order of spins or orbitals brings, so the crystal may be unstable against one.", "The hull is built from a list of measured and predicted phases of these elements, in the same method. Most of those were relaxed by a learned potential and then loosely by DFT, which in a few left the potential's cell as it was.", "A label such as Sr1 counts that element's sites, in the structure's order.", "The formation energy is relative to bcc Na, fcc Sr (ferromagnetic in r²SCAN+rVV10, unlike the real metal; the moments lower that metal by about 8 meV per Sr atom) and Cl₂ molecules.", "Our list of phases has no other structure of this formula, so none was compared.", "The gap of a halide in r²SCAN+rVV10 is typically 25 to 35% too narrow, by our tests."], "values": {"formation_energy_eV_per_atom": -2.727, "energy_above_hull_meV_per_atom": 63, "cohesive_energy_eV_per_atom": 4.19, "band_gap_eV": 5.21, "gap_is_direct": true, "least_direct_gap_eV": 5.21, "density_g_per_cm3": 2.8, "volume_Å3_per_atom": 28.75, "magnetic_order": "none", "dimensions_of_bonding": 3, "is_polar": false, "nearest_neighbours_Å": {"Na–Cl": 2.68, "Sr–Cl": 2.89}, "neighbours": {"Na": "6 Cl (2 at 2.68 and 4 at 2.85 Å)", "Sr1": "8 Cl (2 at 2.97, 2 at 3.02 and 4 at 3.12 Å) [SrCl₈ cube]", "Sr2": "7 Cl at 2.89 to 2.99 Å", "Cl1": "2 Na at 2.68 Å and 2 Sr at 2.89 Å", "Cl2": "4 Sr (2 at 2.92 and 2 at 2.97 Å)", "Cl3": "4 Sr (2 at 2.97 and 2 at 3.02 Å)", "Cl4": "1 Na at 2.85 Å and 3 Sr (1 at 2.94, 1 at 2.99 and 1 at 3.12 Å)"}, "lowest_mixture_of_other_formulas": [{"formula": "SrCl2", "space_group": "Pnma", "share_of_atoms": 0.818, "formation_energy_eV_per_atom": -2.932, "structure_is_by_analogy": true}, {"formula": "NaCl", "space_group": "Fm-3m", "share_of_atoms": 0.182, "formation_energy_eV_per_atom": -2.147, "structure_is_from": "the Materials Project"}], "energy_above_that_mixture_meV_per_atom": 63}, "structure": {"cell": {"a": 9.824, "b": 13.552, "c": 9.5}, "sites": [["Na", "4a", 0, 0, 0], ["Sr", "4b", 0, 0.5, 0], ["Sr", "8g", 0.2255, 0.2286, 0.25], ["Cl", "4c", 0, 0.0922, 0.25], ["Cl", "4c", 0, 0.3688, 0.25], ["Cl", "4c", 0, 0.6371, 0.25], ["Cl", "16h", 0.2334, 0.1239, 0.5266]], "relaxed_in": "r²SCAN+rVV10", "before_relaxation": {"source": "a calculated one from the Alexandria database", "space_group": "Cmcm", "cell": {"a": 10.047, "b": 13.72, "c": 9.635}, "sites": [["Na", "4a", 0, 0, 0], ["Sr", "4b", 0, 0.5, 0], ["Sr", "8g", 0.2249, 0.2301, 0.25], ["Cl", "4c", 0, 0.0961, 0.25], ["Cl", "4c", 0, 0.3698, 0.25], ["Cl", "4c", 0, 0.6386, 0.25], ["Cl", "16h", 0.2368, 0.1243, 0.5241]]}}, "notes_on_the_results": {"notes": ["Through its 6 Cl, Na shares edges with 6 Sr, and corners with 2 Na (Na–Cl–Na 125°) and 4 Sr. Through its 8 Cl, Sr1 shares edges with 2 Na and 10 Sr. Through its 7 Cl, Sr2 shares edges with 2 Na and 7 Sr, and corners with 2 Na and 1 Sr.", "The SrCl₂ in the mixture lies 9 meV per atom below a measured form, which is in space group Fm-3m (COD 1541509).", "The relaxed crystal is itself among the listed phases, one from Alexandria.", "No moments survive from a start with parallel spins.", "The band gap is direct, at Γ."], "on_the_method": {"known_error": "On compounds with a large volume per atom in our tests, it missed measured formation enthalpies by 0.06 eV per atom and volumes by 1.7% on average. Its competing phases and elements may have used any of our builds. Put on one zero, their energies agreed within 0.13 meV per atom in nine of ten, but about one magnetic run in fifty ended in another state."}}, "run_times": {"relaxation_and_ground_state": ["The learned potential PET-MAD, first guess at the structure, which DFT may not use (22 atoms): 10 s on 4 vCPUs (AMD EPYC).", "r²SCAN+rVV10 single point (22 atoms, 16 k-points, spin-polarised): 29 s on 4 vCPUs (Intel Xeon).", "r²SCAN+rVV10 single point (22 atoms, 60 k-points): 13 s on 16 vCPUs (Intel Xeon).", "r²SCAN+rVV10 relaxation (22 atoms, 16 k-points, 5 steps): 14 s on 16 vCPUs (Intel Xeon).", "r²SCAN+rVV10 single point with band energies, 2 runs (22 atoms, 16 k-points): 18 s (bands at 15 k-points) and 21 s (bands at 46 k-points) on 16 vCPUs (Intel Xeon).", "Together these used 20 vCPU-minutes."]}}